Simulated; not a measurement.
{"formula": "CoRuAl2", "space_group": "Fm-3m", "property": "relaxed structure and formation energy", "method": {"name": "r²SCAN", "program": "dft", "known_error": "On magnetic metals in our tests, it missed measured formation enthalpies by 0.08 eV per atom and volumes by 2% on average. Its competing phases and elements may have used one too. Put on one zero, their energies agreed within 0.13 meV per atom in nine of ten, but about one magnetic run in fifty ended in another state."}, "notes": ["A learned potential took the relaxation's first steps, and DFT finished it. No distortion of lower symmetry was looked for, except any that an order of spins or orbitals brings, so the crystal may be unstable against one.", "The hull is built from a list of measured and predicted phases of these elements, in the same method. Most of those were relaxed by a learned potential and then loosely by DFT, which in a few left the potential's cell as it was.", "In our tests the cohesive energies of 22 transition metals missed by 0.4 eV per atom on average, and a compound carries its elements' errors in proportion.", "The states at the Fermi level are averaged over about 0.1 eV.", "The formation energy is relative to ferromagnetic fcc Co (lower in r²SCAN than its usual form), hcp Ru and fcc Al.", "Our list of phases has no other structure of this formula, so none was compared.", "The relaxed crystal is itself among the listed phases, one from the Materials Project.", "r²SCAN puts the magnetic metals Cr, Fe and Co too low in energy beside many of their compounds, so one that has been made can seem unstable, most of all where that element is among its competing phases. In our tests, the formation energies of CoSb, Co₂P, Zr₂Co, HfCo₂, FeGe, FeSi and Cr₃Si lay about 0.1 to 0.2 eV per atom above measured ones, but those of Pt's alloys with Cr or Fe (CrPt₃, FePt, FePt₃ and Fe₃Pt) lay about as far below."], "caution": "Some of these results are doubtful; see the notes after them.", "structure": {"cell": {"a": 5.832}, "sites": [["Co", "4a", 0, 0, 0], ["Ru", "4b", 0.5, 0.5, 0.5], ["Al", "8c", 0.25, 0.25, 0.25]], "relaxed_in": "r²SCAN", "before_relaxation": {"source": "a calculated one from the Open Quantum Materials Database", "space_group": "Fm-3m", "cell": {"a": 5.868}, "sites": [["Co", "4a", 0, 0, 0], ["Ru", "4b", 0.5, 0.5, 0.5], ["Al", "8c", 0.25, 0.25, 0.25]]}}, "values": {"formation_energy_eV_per_atom": -0.642, "energy_above_hull_meV_per_atom": 0, "cohesive_energy_eV_per_atom": 5.19, "band_gap_eV": 0.0, "states_at_fermi_level_per_eV_per_atom": 0.28, "unenhanced_sommerfeld_coefficient_mJ_per_K2_per_mol_of_atoms": 0.66, "density_g_per_cm3": 7.17, "volume_Å3_per_atom": 12.4, "magnetic_order": "antiferromagnetic", "kind_of_order_is_decided_in_this_method": true, "net_moment_μB_per_formula_unit": 0.0, "dimensions_of_bonding": 3, "is_polar": false, "nearest_neighbours_Å": {"Co–Al": 2.53, "Ru–Al": 2.53}, "neighbours": {"Co": "8 Al at 2.53 Å and 6 Ru at 2.92 Å", "Ru": "8 Al at 2.53 Å and 6 Co at 2.92 Å", "Al": "4 Co at 2.53 Å, 4 Ru at 2.53 Å and 6 Al at 2.92 Å"}, "lowest_mixture_of_other_formulas": [{"formula": "Co5RuAl6", "space_group": "Cmmm", "share_of_atoms": 0.6, "formation_energy_eV_per_atom": -0.573, "structure_is_from": "Alexandria"}, {"formula": "RuAl", "space_group": "Pm-3m", "share_of_atoms": 0.4, "formation_energy_eV_per_atom": -0.712, "structure_is_from": "the Materials Project"}], "energy_above_that_mixture_meV_per_atom": -13}, "notes_on_the_results": {"notes": ["Only some starts reach its moments, and DFT often gives such a metal moments that the real one lacks, so this one's may not be real.", "Its electrons could fill whole bands, but these overlap the next by at least 1.72 eV."]}, "run_times": {"relaxation_and_ground_state": ["The learned potential PET-OMat, first guess at the structure, which DFT may not use (4 atoms): 9 s on 4 vCPUs (Intel Xeon).", "r²SCAN single point, 9 runs: from 5 s (4 atoms, 9×9×9 k-mesh, light settings) to 14 s (8 atoms, 432 k-points, spin-polarised, light settings) on 4 vCPUs (AMD EPYC), summing to 70 s.", "r²SCAN single point (8 atoms, 2,048 k-points, spin-polarised): 16 s on 16 vCPUs (AMD EPYC).", "r²SCAN relaxation, 3 runs (4 atoms): from 7 s (9×9×9 k-mesh, 5 steps) to 11 s (16×16×16 k-mesh, 4 steps) on 4 vCPUs (AMD EPYC), summing to 26 s.", "r²SCAN relaxation (8 atoms, 2,048 k-points, spin-polarised, 5 steps): 63 s on 16 vCPUs (AMD EPYC).", "r²SCAN single point with band energies (8 atoms, 2,048 k-points, bands at 213 k-points, spin-polarised): 22 s on 16 vCPUs (AMD EPYC).", "Together these used 34 vCPU-minutes."]}}